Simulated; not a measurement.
{"formula": "YTiNbO6", "space_group": "P-31c", "property": "Bader charges", "method": {"name": "r²SCAN, with Bader's analysis of the density", "program": "our DFT code", "known_error": "In our tests on over 100 crystals, our DFT code's and VASP's mean charges of an element differed by 0.01 e in the median, and by about 0.3 e at most, in perchlorates, where our DFT code's match a calculation with all the electrons."}, "notes": ["A Bader charge is not an oxidation state: in a salt it's usually smaller, and in an alloy it also counts how the atoms share the space.", "Our own script averages the atoms' charges, and gives any maximum of the density on a bond between two like atoms of a non-metal or metalloid to those atoms.", "The remaining notes are on the crystal's structure and ground state.", "In a wide-gap oxide of Ti, V, Nb, Ta, Mo or W, the gap in r²SCAN is typically 0 to 15% below the measured edge of absorption, by our tests."], "caution": "The crystal's structure or ground state is in some doubt; see the notes after the results.", "structure": {"cell": {"a": 5.166, "c": 9.671}, "sites": [["Y", "2b", 0, 0, 0], ["Ti", "2c", "1/3", "2/3", 0.25], ["Nb", "2d", "2/3", "1/3", 0.25], ["O", "12i", 0.0036, 0.3622, 0.1395]], "relaxed_in": "r²SCAN", "starting_structure": "a calculated one from the Alexandria database"}, "values": {"mean_charges_e": {"Y": 2.35, "Ti": 2.35, "Nb": 2.87, "O": -1.26}, "mean_basin_volumes_Å3": {"Y": 12.8, "Ti": 6.8, "Nb": 8.8, "O": 13.9}}, "ground_state": {"method": "r²SCAN", "program": "our DFT code", "energy_above_hull_meV_per_atom": 48, "magnetic_order": "none"}, "notes_on_the_results": {"notes": ["The remaining notes are on the crystal's structure and ground state.", "Another structure of this formula, one from the Materials Project in space group P2_1/c, lies 41 meV per atom below the crystal."]}, "run_times": {"this_property": ["Our DFT code, r²SCAN single point with Bader charges (18 atoms, 196 k-points): 17 s on 4 vCPUs (AMD EPYC)."]}}